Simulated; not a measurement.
{"formula": "C14H9F3N3", "space_group": "P-1", "property": "band gap", "method": {"name": "HSE06, without phonons or spin–orbit coupling", "program": "dft"}, "notes": ["Whether the gap is direct is judged in the zone of the magnetic cell, which is twice as large as the crystal's primitive cell and folds its bands.", "The remaining notes are on the crystal's structure and ground state.", "r²SCAN+rVV10 can choose the wrong magnetic order, or give one to a crystal that really has none."], "caution": "The crystal's structure or ground state is in some doubt; see the notes after the results.", "values": {"band_gap_eV": 1.61, "gap_type": "direct", "least_direct_gap_eV": 1.61, "sizes_of_the_largest_moments_within_atomic_spheres_μB": {"N": 0.17}}, "structure": {"cell": {"a": 8.222, "b": 8.344, "c": 9.46, "alpha": 81.01, "beta": 66.12, "gamma": 86.6}, "sites": [["C", "2i", -0.0033, 0.2483, 0.4443], ["C", "2i", 0.0349, 0.5158, 0.7257], ["C", "2i", 0.0929, 0.6099, 0.5791], ["C", "2i", 0.1131, 0.4376, 0.1511], ["C", "2i", 0.1385, 0.8337, 0.9521], ["C", "2i", 0.1459, 0.2007, 0.3225], ["C", "2i", 0.1727, 0.8568, 0.079], ["C", "2i", 0.2033, 0.2972, 0.1767], ["C", "2i", 0.2736, 0.7804, 0.8222], ["C", "2i", 0.3418, 0.8268, 0.0789], ["C", "2i", 0.4371, 0.2014, 0.6522], ["C", "2i", 0.4432, 0.7505, 0.8178], ["C", "2i", 0.4684, 0.2, 0.8], ["C", "2i", 0.479, 0.7753, 0.945], ["H", "2i", 0.0058, 0.8535, 0.9554], ["H", "2i", 0.0523, 0.826, 0.4421], ["H", "2i", 0.1046, 0.4061, 0.7454], ["H", "2i", 0.0694, 0.8956, 0.1822], ["H", "2i", 0.1595, 0.5086, 0.0359], ["H", "2i", 0.2083, 0.5735, 0.483], ["H", "2i", 0.2162, 0.0897, 0.3381], ["H", "2i", 0.2463, 0.7616, 0.7234], ["H", "2i", 0.4537, 0.2916, 0.2833], ["N", "2i", 0.3295, 0.2477, 0.9168], ["N", "2i", 0.355, 0.251, 0.0494], ["N", "2i", 0.371, 0.843, 0.2089], ["F", "2i", 0.2755, 0.1448, 0.6807], ["F", "2i", 0.4478, 0.3544, 0.5762], ["F", "2i", 0.4413, 0.8864, 0.4461]], "relaxed_in": "r²SCAN+rVV10", "starting_structure": "a measured one from the Crystallography Open Database"}, "ground_state": {"method": "r²SCAN+rVV10", "program": "dft", "energy_above_hull_meV_per_atom": 354, "band_gap_eV": 0.87, "magnetic_order": "antiferromagnetic", "kind_of_order_is_decided_in_this_method": false}, "notes_on_the_results": {"notes": ["The remaining notes are on the crystal's structure and ground state.", "The magnetic order is undecided, since the lowest states are too close to rank with confidence.", "The gap depends on the order: in r²SCAN+rVV10 and on the same k-points, another state, with a net moment of 1.0 μB per formula unit, has a gap that is 0.08 eV narrower."]}, "run_times": {"this_property": ["HSE06 single point with band energies (116 atoms, 4 k-points, bands at 7 k-points, spin-polarised): 3.4 min on 32 vCPUs (Intel Xeon)."]}}